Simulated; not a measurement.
{"formula": "Ti(SO4)2", "space_group": "R3", "property": "electronic permittivity and Born charges", "method": {"name": "HSE06 perturbation theory, with the ions held, on the structure from r²SCAN", "program": "dft", "known_error": "In our tests of HSE06 on 19 crystals without moments, the electronic permittivity was typically 2% from the measured one, and at worst 35% too low."}, "notes": ["The indices and the reflectance, at normal incidence, hold well below the gap and above the vibrations, and the polarisability is by Clausius and Mossotti's relation. A single permittivity is a mean over directions, and the single index and the reflectance follow from the mean electronic permittivity. The principal indices are listed lowest first, and the birefringence is their spread.", "Tensors have x along a and y in the plane of a and b, and a Born tensor is that of the atom at its site's listed position, with a row for each direction of the field. An element's sites are numbered in the structure's order.", "The structure's stability wasn't tested in HSE06.", "The remaining notes are on the crystal's structure and ground state.", "The gap in r²SCAN is typically 20 to 30% too narrow, by our tests."], "caution": "The crystal's structure or ground state is in some doubt; see the notes after the results.", "values": {"electronic_permittivity": 3.14, "refractive_index": 1.77, "principal_refractive_indices": [1.762, 1.779, 1.779], "birefringence": 0.017, "reflectance_below_the_gap": 0.078, "electronic_polarisability_Å3_per_formula_unit": 14.7, "electronic_permittivity_tensor": [[3.16, 0, 0], [0, 3.16, 0], [0, 0, 3.1]], "born_charges_e": [{"site": "Ti1", "mean": 6.25, "tensor": [[5.9, -0.8, 0], [0.8, 5.9, 0], [0, 0, 6.96]]}, {"site": "Ti2", "mean": 5.8, "tensor": [[5.93, -0.65, 0], [0.65, 5.93, 0], [0, 0, 5.54]]}, {"site": "Ti3", "mean": 6.25, "tensor": [[6.47, -0.59, 0], [0.59, 6.47, 0], [0, 0, 5.79]]}, {"site": "S1", "mean": 4.54, "tensor": [[2.98, 0.19, 0.15], [-1.01, 5.73, 0.13], [0.03, 1.28, 4.89]]}, {"site": "S2", "mean": 4.76, "tensor": [[5.02, 0.29, -1.49], [-0.73, 5.14, -0.75], [-0.31, -1.97, 4.13]]}, {"site": "O1", "mean": -2.27, "tensor": [[-2.68, 2.04, -0.97], [1.48, -2.54, 0.89], [-0.94, 1.18, -1.58]]}, {"site": "O2", "mean": -2.21, "tensor": [[-1.44, 0.8, -1.13], [0.91, -2.67, 2.04], [-0.86, 1.25, -2.5]]}, {"site": "O3", "mean": -2.0, "tensor": [[-1.04, 0.43, -0.57], [0.8, -2.44, 1.55], [-0.75, 1.08, -2.54]]}, {"site": "O4", "mean": -2.1, "tensor": [[-1.06, 0.38, 0.48], [0.78, -2.28, -1.44], [0.99, -1.62, -2.96]]}, {"site": "O5", "mean": -1.09, "tensor": [[-1.08, -0.14, -0.01], [0.09, -1.22, 0.03], [-0.13, 0.18, -0.97]]}, {"site": "O6", "mean": -2.2, "tensor": [[-3.99, -0.46, 1.27], [-0.24, -1.05, -0.07], [1.68, 0, -1.54]]}, {"site": "O7", "mean": -1.16, "tensor": [[-1.15, -0.2, 0], [-0.04, -1.13, -0.05], [-0.16, 0.05, -1.19]]}, {"site": "O8", "mean": -2.37, "tensor": [[-4.23, 0.28, -1.49], [0.21, -1.06, 0.21], [-2.26, 0.16, -1.83]]}]}, "structure": {"cell": {"a": 8.34, "c": 22.113}, "sites": [["Ti", "3a", 0, 0, 0], ["Ti", "3a", 0, 0, 0.2105], ["Ti", "3a", 0, 0, 0.4967], ["S", "9b", 0.0109, 0.2835, 0.1045], ["S", "9b", 0.0491, 0.6706, 0.272], ["O", "9b", 0.0066, 0.1866, 0.4425], ["O", "9b", 0.0214, 0.8193, 0.5482], ["O", "9b", 0.052, 0.2055, 0.1595], ["O", "9b", 0.0753, 0.2178, 0.0513], ["O", "9b", 0.082, 0.5091, 0.4341], ["O", "9b", 0.1571, 0.7031, 0.9234], ["O", "9b", 0.1773, 0.7477, 0.3201], ["O", "9b", 0.1847, 0.7375, 0.6179]], "relaxed_in": "r²SCAN", "starting_structure": "a calculated one from the Materials Project"}, "ground_state": {"method": "r²SCAN", "program": "dft", "energy_above_hull_meV_per_atom": 13, "magnetic_order": "none"}, "notes_on_the_results": {"notes": ["The remaining notes are on the crystal's structure and ground state.", "The crystal lies 13 meV per atom above another structure of this formula, one from our own calculations in space group P-3."]}, "run_times": {"this_property": ["HSE06 single point (33 atoms, 16 k-points): 51 s on 16 vCPUs (Intel Xeon).", "HSE06 DFPT permittivity and Born charges with their ground state (33 atoms, 16 k-points, further k-points of its own for the field's response): 2.0 min on 32 vCPUs (Intel Xeon).", "Together these used 79 vCPU-minutes."]}}